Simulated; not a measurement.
{"formula": "SrCo4Ga8", "space_group": "I4/mmm", "property": "Bader charges", "method": {"name": "r²SCAN, with Bader's analysis of the density", "program": "our DFT code", "known_error": "In our tests on over 100 crystals, our DFT code's and VASP's mean charges of an element differed by 0.01 e in the median, and by about 0.3 e at most, in perchlorates, where our DFT code's match a calculation with all the electrons."}, "notes": ["A Bader charge is not an oxidation state: in a salt it's usually smaller, and in an alloy it also counts how the atoms share the space.", "Our own script averages the atoms' charges, and gives any maximum of the density on a bond between two like atoms of a non-metal or metalloid to those atoms.", "Electrons between the atoms, as in an electride, count as an atom's unless the density has a maximum there.", "The remaining notes are on the crystal's structure and ground state.", "r²SCAN puts the magnetic metals Cr, Fe and Co too low in energy beside many of their compounds, so one that has been made can seem unstable, most of all where that element is among its competing phases.", "r²SCAN can give a metal moments that are too large, or that the real one lacks, and can choose the wrong order."], "caution": "The crystal's structure or ground state is in some doubt; see the notes after the results.", "structure": {"cell": {"a": 8.776, "c": 5.046}, "sites": [["Sr", "2a", 0, 0, 0], ["Co", "8f", 0.25, 0.25, 0.25], ["Ga", "8i", 0.3447, 0, 0], ["Ga", "8j", 0.2648, 0.5, 0]], "relaxed_in": "r²SCAN", "starting_structure": "a calculated one from the Alexandria database"}, "values": {"mean_charges_e": {"Sr": 1.27, "Co": -0.22, "Ga": -0.05}, "mean_basin_volumes_Å3": {"Sr": 16.5, "Co": 13.4, "Ga": 15.5}}, "ground_state": {"method": "r²SCAN", "program": "our DFT code", "energy_above_hull_meV_per_atom": 96, "magnetic_order": "ferromagnetic", "kind_of_order_is_decided_in_this_method": false}, "notes_on_the_results": {"notes": ["The remaining notes are on the crystal's structure and ground state.", "The magnetic order is undecided, since the lowest states are too close to rank with confidence."]}, "run_times": {"this_property": ["Our DFT code, r²SCAN single point with Bader charges (13 atoms, 500 k-points, spin-polarised): 56 s on 16 vCPUs (Intel Xeon)."]}}